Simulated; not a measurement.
{"formula": "CaNi3ZnC", "space_group": "P6/mmm", "property": "optical response and colour of a metal", "method": {"name": "r²SCAN", "program": "dft", "known_error": "In our tests on 21 metals, its reflectance near 633 nm missed the measured one by 4 percentage points in the median, but by 19 to 28 in copper, TiN and AuAl₂, and in an earlier test by 38 in VN."}, "notes": ["The spectrum is that of independent particles, without local fields or spin–orbit coupling. The free electrons' damping isn't calculated, but taken as 0.1 eV. The transitions between bands are smeared by 0.1 eV, and their lifetimes, which would smooth peaks and dips, are left out.", "A reflectance is a flat surface's at normal incidence, and the colour is that of its mirror reflection in daylight. They and ε are means over polarisations. The film is free-standing and has that mean ε, and the sunlight is AM1.5G. The sphere is far smaller than the wavelength, and a value for a range is a mean over photon energy. The dip is the lowest clear local minimum from 390 to 750 nm, and its place is only rough.", "The lowest plasmon is taken as the first energy at which ε₁ rises through zero with an ε₂ under 2, or under 5 if that zero is sharp. The strongest peak of energy loss can lie far higher. Over 8 eV ε₁ often grazes zero, so the plasmon can be many eV wide, and another zero could have counted. Its energy hasn't been tested against measurement."], "structure": {"cell": {"a": 5.144, "c": 6.586}, "sites": [["Ca", "1a", 0, 0, 0], ["Ca", "1b", 0, 0, 0.5], ["Ni", "6i", 0.5, 0, 0.3109], ["Zn", "2c", "1/3", "2/3", 0], ["C", "2d", "1/3", "2/3", 0.5]], "relaxed_in": "r²SCAN", "starting_structure": "a calculated one, made by putting other elements into a structure from the Materials Project or the Crystallography Open Database and relaxing it with the learned potential PET-OMat"}, "values": {"unscreened_plasma_energy_of_free_electrons_eV": 2.55, "least_unscreened_plasma_energy_over_polarisations_eV": 2.37, "polarisation_of_plasmon_and_onset": "none, as they are those of the mean ε", "lowest_plasmon_eV": 12.52, "interband_onset_eV": null, "reflectance_percent": {"450 nm": 45, "550 nm": 51, "633 nm": 53, "650 nm": 52}, "permittivity_at_633_nm": {"ε1": -0.84, "ε2": 20}, "dip_in_reflectance": {"wavelength_nm": 700, "reflectance_percent": 48}, "interband_ε2": {"0.5 eV": 61, "0.75 eV": 43, "1 eV": 29, "1.25 eV": 27, "1.5 eV": 21, "2 eV": 19, "3 eV": 9.3, "5 eV": 6.3}, "plasmonic_quality_−ε1/ε2_at_633_nm": 0.04, "colour_CIELAB": {"L*": 77, "a*": -1, "b*": 6, "C*": 6}, "sunlight_absorbed_by_an_opaque_piece_percent": 46, "daylight_through_a_10_nm_film_percent": 28, "width_of_hyperbolic_range_eV": 0.0, "absorption_of_a_small_sphere_in_water_um2_per_um3": {"400 to 700 nm": 18, "700 to 1350 nm": 6.6}, "mean_interband_ε2_from_800_to_2500_nm": 34}, "ground_state": {"method": "r²SCAN", "program": "dft", "energy_above_hull_meV_per_atom": 0, "magnetic_order": "none"}, "notes_on_the_results": {"notes": ["The free electrons' plasma energy is 2.55 eV (2.6 across c and 2.4 along c). The mean ε₁ first rises through zero at 0.30 eV, but with an ε₂ of 72 that is too damped to count as a plasmon. The lowest zero that is sharp, or has little loss, is the plasmon at 12.52 eV.", "The mean ε₂ of the transitions between bands is already over 1 at 0.3 eV, the lowest energy that is looked at, so no onset is given. A clear window, in which it stays under 1 just above the plasmon, is looked for only where the plasmon lies under 5 eV.", "At 633 nm, by axis, ε is 3.8 + 16i across c and −10 + 27i along c. Depending on the polarisation, it reflects 47% across c and 66% along c, a contrast of 19 points.", "Between 0.5 and 5 eV, a small sphere of it in water absorbs with its most prominent peak at 1.71 eV, where its cross-section for each volume is 10 μm² per μm³ and ε is 1.2 + 12i for the polarisation that absorbs most. By 5 eV that cross-section has risen further, to 80. The sphere's plasmon needs ε₁ near −3.5 and a small ε₂.", "From 1.78 eV to 4.01 eV, ε₁ is negative for one polarisation and positive for another, and that is the widest of several such stretches. But to count as hyperbolic it has to be larger in size than ε₂ in both, and no such range is 0.05 eV wide. Within that stretch it comes nearest at 3.26 eV, where ε is 3.2 + 9.0i across c and −2.8 + 7.9i along c."]}, "run_times": {"this_property": ["r²SCAN single point with independent-particle optics (12 atoms, 567 k-points, 170 bands, k·p interpolation between the k-points): 2.1 min on 4 vCPUs (AMD EPYC)."]}}